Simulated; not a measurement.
{"property": "hyperfine couplings of a paramagnetic defect, as ESR and ENDOR would see them", "host": "wurtzite GaN", "formula": "GaN", "defect": "Mn on a site of Ga next to an interstitial N", "symbol": "Mn_Ga–N_i", "charge": 2, "spin_S": "1/2", "method": "Every coupling is calculated by DFT, and not measured, in the plane-wave PAW program VASP 6.6.1 (a patched build), with the tensors as in Szász, Hornos, Marsman and Gali (Phys. Rev. B 88, 075202). Each is under its method's name: the screened hybrid HSE06; DD-PBE0, an unscreened hybrid with a share of 1/ε∞ = 0.184 of exact exchange (with ε∞ from r²SCAN in our DFT code); the meta-GGA r²SCAN; or the GGA PBEsol. With less exact exchange a trapped carrier tends to spread further. The cell has 156 sites, on r²SCAN's lattice from our DFT code, with the Γ point alone, a cutoff of 405 eV and the PAW files Ga_d_GW, Mn_pv and N. The starting structure and the spin came from an earlier search over sites, shapes and spins, in r²SCAN and HSE06 in our DFT code. HSE06 relaxed it at that spin, aiming at forces under 0.05 eV/Å. Each method was then made self-consistent at that one structure and spin, from HSE06's orbitals. To show the one k-point's error, which is probably smaller in the hybrids, PBEsol was also run on a 2×2×2 Monkhorst–Pack mesh. The contact term includes VASP's perturbative term for the core's polarisation at Mn and N, which VASP finds with a GGA's potential in every method. It leaves out the frozen core's polarisation at Ga. The calculation is scalar-relativistic, with no spin–orbit coupling, and so has no g shift and no orbital term. It has no vibrations either. Nuclear spins, moments and abundances are from EasySpin's table, after Stone (IAEA INDC(NDS)-0658 and 0650).", "lab_check": "For transition-metal guests' own nuclei, the method missed its check against 28 measured couplings: HSE06's median error in a coupling's size was 39%, with 8 within 30%. DD-PBE0's was 39%, r²SCAN's 51% and PBEsol's 48%. Even the 16 d³ and d⁵ ions of V to Fe, which have little orbital moment, were all too small in size in HSE06, by 30 to 57%. The 5 d⁷ and d⁸ ions of Co, Ni and Cu, whose orbital term is left out, were all too large, by 15 to 216%. For nuclei other than transition-metal guests' own, the method passed its check against 73 measured couplings of 45 centres: HSE06's median error in a coupling's size was 7%, with 65 within 30%. DD-PBE0's was 7%, r²SCAN's 10% and PBEsol's 19%. HSE06's median error in 16 measured quadrupole couplings' sizes was 8%, and 58 of 71 centres had the point group of their source's model. Signs weren't checked, and many of the measured values were read from abstracts or from others' tables. Another 8 measured centres have no finished calculation.", "known_error": "In tests in HSE06 on a few centres, the largest coupling of the atom with the most spin changed by up to 7% in a cell twice as large (5 centres, in SiC, AlN, Si₃N₄ and HfO₂), by up to 3% with a higher cutoff and finer grids (9 centres), and by under 1% when relaxed further (10). In the first two of those tests, weaker couplings changed by up to 11% and 6%. All of those were at the Γ point. For five more centres in smaller cells of InGaZnO₄, In₂O₃ and ZnO, three of them at a mean-value point, the higher cutoff and finer grids changed none by over 4%. In narrower gaps the spin reaches further, and the errors are larger: for Se⁺ in Si, in PBEsol, 512 sites on a mesh changed the nearest Si's coupling by about 20%, and a weaker one by over a factor of two. Each PAW file was tested on a few small radicals or free ions, against all-electron X2C in PySCF in the same functional, with the coupling's operator by our own code. Each isotope below has VASP's error in a for the worst test with s-like spin, and for the worst with pure p or d spin, whose a comes from polarisation alone, where there was such a test. Those errors are percentages of the all-electron HSE06 value, and a positive one lies on the side away from zero. With p or d spin, much of r²SCAN's and PBEsol's difference from HSE06 in a is this error in the core's treatment, so b and the atoms' spins compare the functionals more fairly. The field gradients weren't tested in that way. Quadrupole couplings of B, Zn, Ga, Ge and In may be somewhat off. Searching 61 defects again, with three times the random moves, found a lower state at 7 of their 183 stable charges (4%).", "definitions": "Couplings are for H = S·A·I, with the state's whole spin S, and include the sign of the isotope's magnetic moment. The isotropic part a is the contact term. The axial part b is half of the dipolar principal value of largest size, so an axial tensor has a + 2b along its axis and a − b across it. At g = 2, 28.0 MHz splits a line by 1 mT. Vzz is the electric field gradient's principal value of largest size, and η is |Vxx − Vyy|/|Vzz|. In the methods other than HSE06, b and Vzz are from the principal values whose axes lie nearest to HSE06's. An atom's spin is the net spin, in electrons, of all the space that is nearer to it than to any other atom, so a vacancy's is shared among its neighbours. The parts by angular momentum are those within its PAW sphere, which misses much of a diffuse orbital and can take in some of a neighbour's. Places are in Å from the defect's middle. They and the axes are in the Cartesian frame of the primitive cell below. A small v is a vacancy.", "notes": ["Another state, with Sz = 3/2, was relaxed too, and in HSE06 lies 0.15 eV above this one. That one has opposed spins, and so is a mixture of spin states, whose own energies usually lie further apart.", "In PBEsol and PBEsol on the mesh the spin has clearly less symmetry than the point group given, so the values there are means over unlike nuclei or directions.", "In HSE06 the opposed spins add to -1.20, with up to -0.61 on one atom. If that is a further unpaired electron, and not just polarisation, one determinant isn't a pure spin state, and these couplings lack the projection on to one, which can change them by a third or more.", "Spin lies in the d shell of Mn. Except in high-spin d⁵ and octahedral d³, the missing orbital term can change its couplings by up to a factor of three, or even their sign."], "structure_in_HSE06": {"in_words": "One Mn lies 0.57 Å from a 4-fold site of Ga, with 4 N at 1.61 to 1.90 Å. One N lies 0.90 Å from a 4-fold site of N, with 1 N at 1.22 Å and 1 Mn at 1.61 Å. Those two atoms are 1.61 Å apart.", "atoms_as_element_x_y_z_spin": ["Mn 0.01 0.01 -0.81 2.21", "N -0.01 -0.01 0.81 -0.61", "N -0.02 -0.05 2.03 -0.37", "N -0.06 1.87 -1.01 -0.02", "N 1.57 -1.04 -0.99 -0.02", "N -1.60 -0.99 -0.97 -0.07", "N -0.02 -0.04 -3.40 -0.01", "Ga -0.03 2.02 2.49 -0.02", "Ga 1.76 -1.10 2.49 -0.02", "Ga -1.82 -1.09 2.48 -0.02"]}, "spin_on_all_atoms_by_element": {"HSE06": {"Ga": -0.03, "Mn": 2.21, "N": -1.19}, "DD-PBE0": {"Ga": -0.01, "Mn": 1.93, "N": -0.92}, "r²SCAN": {"Ga": 0.01, "Mn": 1.6, "N": -0.6}, "PBEsol": {"Ga": 0.04, "Mn": 1.02, "N": -0.06}, "PBEsol on the mesh": {"Ga": 0.04, "Mn": 1.03, "N": -0.07}}, "isotopes": {"⁵⁵Mn": {"I": "5/2", "γ/2π_MHz/T": 10.529, "Q_barn": 0.33, "natural_abundance_percent": 100.0, "tests_on_radicals": {"with pure d spin": {"all_electron_a_in_HSE06_MHz": -291, "VASP's_error_percent": {"HSE06": -9, "r²SCAN": 13, "PBEsol": 0}}}}, "¹⁴N": {"I": "1", "γ/2π_MHz/T": 3.078, "Q_barn": 0.02044, "natural_abundance_percent": 99.632, "tests_on_radicals": {"with s-like spin": {"all_electron_a_in_HSE06_MHz": 127, "VASP's_error_percent": {"HSE06": 2, "r²SCAN": 13, "PBEsol": 5}}, "with pure p spin": {"all_electron_a_in_HSE06_MHz": 26.2, "VASP's_error_percent": {"HSE06": 6, "r²SCAN": 67, "PBEsol": 22}}, "VASP's_error_in_b_in_HSE06_percent": 3}}, "⁶⁹Ga": {"I": "3/2", "γ/2π_MHz/T": 10.248, "Q_barn": 0.171, "natural_abundance_percent": 60.108, "tests_on_radicals": {"with s-like spin": {"all_electron_a_in_HSE06_MHz": 1783, "VASP's_error_percent": {"HSE06": -1, "r²SCAN": -3, "PBEsol": 0}}, "with pure p spin": {"all_electron_a_in_HSE06_MHz": -310, "VASP's_error_percent": {"HSE06": 22, "r²SCAN": 31, "PBEsol": 5}}, "VASP's_error_in_b_in_HSE06_percent": -2}}}, "about_the_shells": "No symmetry was imposed on the runs. The approximate point group has those of the crystal's operations that keep the nearby atoms within 0.07 Å (0.2 Å in a flexible network, if its bonds match), and the main spins and their couplings within 15%, in HSE06 or on a mesh if one was run. Spins and tensors are averaged over it, since the supercell and its k-point often have less symmetry than the defect. Where they split like nuclei by more than that, the group found is too low. A shell is the nuclei of one element that lie about as far from the defect's middle and whose principal values match within about 5% of the largest, by symmetry or by chance. Its values are their mean, and its place, neighbours and axis are those of one of them. Only the defect's own atoms, those with the most spin and the most strongly coupled are given, and none that lies nearly as close to the defect's image in the next cell. The values are for one frozen structure, whose spin can be gathered on fewer atoms than ESR finds. A real centre that hops or tunnels between like distortions shows their average, and one on another of the host's sites may differ.", "approximate_point_group": "Cs", "shells": [{"nucleus": "⁵⁵Mn", "count": 1, "role": "the defect's own and the one with the most spin in HSE06", "place_Å": "0.01 0.01 -0.81", "neighbours": "4 N at 1.61 to 1.90 Å", "spin_on_each_atom": {"HSE06": 2.213, "DD-PBE0": 1.934, "r²SCAN": 1.598, "PBEsol": 1.024, "PBEsol on the mesh": 1.028}, "spin_in_its_sphere_in_HSE06": {"s": 0.015, "p": 0.031, "d": 2.141}, "isotropic_a_MHz": {"HSE06": -178, "DD-PBE0": -162, "r²SCAN": -96.8, "PBEsol": -99.4, "PBEsol on the mesh": -99.8}, "core's_part_of_a_in_HSE06_MHz": -528, "axial_b_MHz": {"HSE06": -52.7, "DD-PBE0": -59.6, "r²SCAN": -67.4, "PBEsol": -94.9, "PBEsol on the mesh": -95.4}, "principal_values_in_HSE06_MHz": [-283, -156, -93.5], "axis_of_b_in_HSE06": "-0.10 -0.06 0.99", "quadrupole_coupling_eQVzz/h_MHz": {"HSE06": -55.2, "DD-PBE0": -52.1, "r²SCAN": -49.3, "PBEsol": -46.1, "PBEsol on the mesh": -46.2}, "η_in_HSE06": 0.12}, {"nucleus": "¹⁴N", "count": 1, "role": "the defect's own", "place_Å": "-0.01 -0.01 0.81", "from_the_nearest_atom_with_the_most_spin_Å": 1.61, "neighbours": "1 N at 1.22 Å and 1 Mn at 1.61 Å", "spin_on_each_atom": {"HSE06": -0.61, "DD-PBE0": -0.49, "r²SCAN": -0.353, "PBEsol": -0.094, "PBEsol on the mesh": -0.097}, "spin_in_its_sphere_in_HSE06": {"s": -0.024, "p": -0.433}, "isotropic_a_MHz": {"HSE06": -49.9, "DD-PBE0": -38.1, "r²SCAN": -38.5, "PBEsol": -11.4, "PBEsol on the mesh": -11.6}, "core's_part_of_a_in_HSE06_MHz": 34.8, "axial_b_MHz": {"HSE06": 18.9, "DD-PBE0": 15.4, "r²SCAN": 11.4, "PBEsol": 3.33, "PBEsol on the mesh": 3.42}, "principal_values_in_HSE06_MHz": [-68.9, -68.7, -12.0], "axis_of_b_in_HSE06": "-0.02 -0.01 1.00", "quadrupole_coupling_eQVzz/h_MHz": {"HSE06": -1.28, "DD-PBE0": -1.31, "r²SCAN": -1.11, "PBEsol": -1.02, "PBEsol on the mesh": -1.03}, "η_in_HSE06": 0.35}, {"nucleus": "⁶⁹Ga", "count": 2, "place_Å": "-1.60 -2.82 -0.26", "from_the_nearest_atom_with_the_most_spin_Å": 3.3, "neighbours": "4 N at 1.93 to 1.97 Å", "spin_on_each_atom": {"HSE06": 0.009, "DD-PBE0": 0.009, "r²SCAN": 0.01, "PBEsol": 0.01, "PBEsol on the mesh": 0.01}, "spin_in_its_sphere_in_HSE06": {"s": 0.004, "p": 0.007}, "isotropic_a_MHz": {"HSE06": 74.4, "DD-PBE0": 74.4, "r²SCAN": 81.6, "PBEsol": 83.4, "PBEsol on the mesh": 89.8}, "axial_b_MHz": {"HSE06": 4.59, "DD-PBE0": 4.76, "r²SCAN": 4.93, "PBEsol": 5.0, "PBEsol on the mesh": 4.93}, "principal_values_in_HSE06_MHz": [83.6, 70.3, 69.3], "axis_of_b_in_HSE06": "0.10 0.90 -0.42", "quadrupole_coupling_eQVzz/h_MHz": {"HSE06": -9.32, "DD-PBE0": -9.14, "r²SCAN": -8.84, "PBEsol": -8.68, "PBEsol on the mesh": -8.72}, "η_in_HSE06": 0.95}, {"nucleus": "⁶⁹Ga", "count": 2, "place_Å": "1.57 -2.84 -0.25", "from_the_nearest_atom_with_the_most_spin_Å": 3.3, "neighbours": "4 N at 1.93 to 1.96 Å", "spin_on_each_atom": {"HSE06": 0.009, "DD-PBE0": 0.008, "r²SCAN": 0.007, "PBEsol": 0.006, "PBEsol on the mesh": 0.006}, "spin_in_its_sphere_in_HSE06": {"s": 0.003, "p": 0.005, "d": 0.002}, "isotropic_a_MHz": {"HSE06": 52.3, "DD-PBE0": 48.8, "r²SCAN": 44.9, "PBEsol": 33.3, "PBEsol on the mesh": 36.0}, "axial_b_MHz": {"HSE06": 3.71, "DD-PBE0": 3.41, "r²SCAN": 2.98, "PBEsol": 2.23, "PBEsol on the mesh": 2.19}, "principal_values_in_HSE06_MHz": [59.7, 49.3, 47.8], "axis_of_b_in_HSE06": "0.06 0.89 -0.45", "quadrupole_coupling_eQVzz/h_MHz": {"HSE06": -9.93, "DD-PBE0": -9.99, "r²SCAN": -9.9, "PBEsol": -9.94, "PBEsol on the mesh": -10.0}, "η_in_HSE06": 0.72}, {"nucleus": "⁶⁹Ga", "count": 2, "place_Å": "1.76 -1.10 2.49", "from_the_nearest_atom_with_the_most_spin_Å": 3.89, "neighbours": "4 N at 1.89 to 2.12 Å", "spin_on_each_atom": {"HSE06": -0.021, "DD-PBE0": -0.017, "r²SCAN": -0.011, "PBEsol": -0.003, "PBEsol on the mesh": -0.003}, "spin_in_its_sphere_in_HSE06": {"s": -0.002, "p": -0.014, "d": -0.006}, "isotropic_a_MHz": {"HSE06": -31.3, "DD-PBE0": -24.4, "r²SCAN": -19.0, "PBEsol": -1.38, "PBEsol on the mesh": -1.37}, "axial_b_MHz": {"HSE06": -11.1, "DD-PBE0": -9.04, "r²SCAN": -6.1, "PBEsol": -1.36, "PBEsol on the mesh": -1.44}, "principal_values_in_HSE06_MHz": [-53.4, -20.4, -20.0], "axis_of_b_in_HSE06": "0.84 -0.48 0.24", "quadrupole_coupling_eQVzz/h_MHz": {"HSE06": 68.7, "DD-PBE0": 68.2, "r²SCAN": 66.3, "PBEsol": 64.9, "PBEsol on the mesh": 65.0}, "η_in_HSE06": 0.09}, {"nucleus": "⁶⁹Ga", "count": 1, "place_Å": "-1.82 -1.09 2.48", "from_the_nearest_atom_with_the_most_spin_Å": 3.92, "neighbours": "4 N at 1.89 to 2.12 Å", "spin_on_each_atom": {"HSE06": -0.023, "DD-PBE0": -0.02, "r²SCAN": -0.015, "PBEsol": -0.006, "PBEsol on the mesh": -0.006}, "spin_in_its_sphere_in_HSE06": {"s": -0.002, "p": -0.016, "d": -0.007}, "isotropic_a_MHz": {"HSE06": -22.5, "DD-PBE0": -19.0, "r²SCAN": -19.7, "PBEsol": -9.64, "PBEsol on the mesh": -11.0}, "axial_b_MHz": {"HSE06": -12.6, "DD-PBE0": -11.1, "r²SCAN": -8.46, "PBEsol": -3.35, "PBEsol on the mesh": -3.43}, "principal_values_in_HSE06_MHz": [-47.8, -9.95, -9.67], "axis_of_b_in_HSE06": "0.84 0.48 -0.25", "quadrupole_coupling_eQVzz/h_MHz": {"HSE06": 70.8, "DD-PBE0": 70.5, "r²SCAN": 68.7, "PBEsol": 67.5, "PBEsol on the mesh": 67.6}, "η_in_HSE06": 0.08}, {"nucleus": "⁶⁹Ga", "count": 2, "place_Å": "3.15 -0.06 -0.25", "from_the_nearest_atom_with_the_most_spin_Å": 3.18, "neighbours": "4 N at 1.93 to 1.99 Å", "spin_on_each_atom": {"HSE06": 0.002, "DD-PBE0": 0.002, "r²SCAN": 0.003, "PBEsol": 0.004, "PBEsol on the mesh": 0.004}, "spin_in_its_sphere_in_HSE06": {"s": 0.002, "p": 0.001, "d": -0.002}, "isotropic_a_MHz": {"HSE06": 33.4, "DD-PBE0": 30.7, "r²SCAN": 32.6, "PBEsol": 33.1, "PBEsol on the mesh": 32.3}, "axial_b_MHz": {"HSE06": 1.41, "DD-PBE0": 1.49, "r²SCAN": 1.65, "PBEsol": 1.89, "PBEsol on the mesh": 1.93}, "principal_values_in_HSE06_MHz": [36.2, 32.9, 31.1], "axis_of_b_in_HSE06": "0.97 -0.12 0.20", "quadrupole_coupling_eQVzz/h_MHz": {"HSE06": 14.0, "DD-PBE0": 13.9, "r²SCAN": 13.6, "PBEsol": 13.7, "PBEsol on the mesh": 13.7}, "η_in_HSE06": 0.7}, {"nucleus": "¹⁴N", "count": 1, "place_Å": "-0.02 -0.05 2.03", "from_the_nearest_atom_with_the_most_spin_Å": 2.84, "neighbours": "1 N at 1.22 Å and 3 Ga at 2.12 Å", "spin_on_each_atom": {"HSE06": -0.372, "DD-PBE0": -0.306, "r²SCAN": -0.218, "PBEsol": -0.064, "PBEsol on the mesh": -0.066}, "spin_in_its_sphere_in_HSE06": {"s": -0.006, "p": -0.238}, "isotropic_a_MHz": {"HSE06": -6.39, "DD-PBE0": -4.27, "r²SCAN": -9.68, "PBEsol": -0.23, "PBEsol on the mesh": -0.2}, "core's_part_of_a_in_HSE06_MHz": 20.0, "axial_b_MHz": {"HSE06": 10.3, "DD-PBE0": 8.43, "r²SCAN": 6.09, "PBEsol": 1.72, "PBEsol on the mesh": 1.78}, "principal_values_in_HSE06_MHz": [-19.5, 14.2, -13.8], "axis_of_b_in_HSE06": "-0.02 -0.01 1.00", "quadrupole_coupling_eQVzz/h_MHz": {"HSE06": 1.14, "DD-PBE0": 1.13, "r²SCAN": 1.23, "PBEsol": 1.07, "PBEsol on the mesh": 1.05}, "η_in_HSE06": 0.56}], "agreement_between_methods": {"about": "Each is against HSE06. The overlap is 1 − Σ|s − s′|/Σ(|s| + |s′|) over all atoms, and is 1 where their spins are the same. The counts and the mean are over the shells above that have a principal value of 5 MHz or more in HSE06, and the mean is of the changes' sizes, in the principal value whose axis lies nearest to that of HSE06's largest.", "DD-PBE0": {"overlap_of_the_atoms'_spins": 0.91, "shells_with_the_same_sign_of_a": "8 of 8", "same_strongest_shell": true, "mean_change_in_the_largest_principal_value_percent": 11}, "r²SCAN": {"overlap_of_the_atoms'_spins": 0.79, "shells_with_the_same_sign_of_a": "8 of 8", "same_strongest_shell": true, "mean_change_in_the_largest_principal_value_percent": 16}, "PBEsol": {"overlap_of_the_atoms'_spins": 0.52, "shells_with_the_same_sign_of_a": "8 of 8", "same_strongest_shell": true, "mean_change_in_the_largest_principal_value_percent": 45}}, "host_crystal": {"space_group": "P6_3mc", "primitive_cell_Å": ["3.1839 0.0000 0.0000", "-1.5920 2.7574 0.0000", "0.0000 0.0000 5.1846"], "supercell_matrix": [[3, -1, 1], [-2, -3, 2], [1, -2, -2]], "nearest_image_Å": 12.6}, "run_times": ["a rough start in PBEsol or PBEsol+U, an HSE06 relaxation, and the couplings in HSE06 and then in the three other methods, and in PBEsol on a mesh, in VASP (157 atoms): 22,509 s on 32 vCPUs (AMD EPYC).", "a rough start in PBEsol or PBEsol+U and an HSE06 relaxation of the other state, in VASP (157 atoms): 10,250 s on 32 vCPUs (Intel Xeon)."]}